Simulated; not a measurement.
{"formula": "Ni6Ga2N", "space_group": "P4/mmm", "property": "magnetic moments under pressure", "method": {"name": "r²SCAN, from cells of slightly less and more volume with the shape and atoms relaxed, at 0 K", "program": "dft", "known_error": "In our tests of r²SCAN on three strongly magnetic metals, the net moment's fall with pressure was within 12% of the measured one in two of them, but three times too small in YFe₂, and in 29 crystals whose d ln m/d ln V was 1 or more, another meta-GGA found no magnetic order in half, and typically differed by a factor of two in the rest."}, "caution": "The crystal's structure or ground state is in some doubt; see the notes after the results.", "structure": {"cell": {"a": 3.67, "c": 7.223}, "sites": [["Ni", "2e", 0, 0.5, 0.5], ["Ni", "2f", 0, 0.5, 0], ["Ni", "2g", 0, 0, 0.259], ["Ga", "2h", 0.5, 0.5, 0.2712], ["N", "1a", 0, 0, 0]], "relaxed_in": "r²SCAN", "starting_structure": "a calculated one, made by putting other elements into a structure from the Materials Project or the Crystallography Open Database and relaxing it with the learned potential PET-OMat"}, "values": {"log_moment_slope_with_log_volume": null, "hydrostatic_bulk_modulus_GPa": 199}, "ground_state": {"method": "r²SCAN", "program": "dft", "energy_above_hull_meV_per_atom": 66, "magnetic_order": "ferromagnetic", "kind_of_order_is_decided_in_this_method": false}, "notes_on_the_results": {"notes": ["With 2% less and more volume (steps of 0.02 in ln V), and the shape and atoms relaxed, in the same magnetic order, the pressure changes by +4.17 and −3.78 GPa, which is a bulk modulus of 199 GPa. Each 1% of volume changes a by 0.27% and c by 0.45%.", "The moments are too weak for a slope, at 0.035 μB per atom. From the squeezed cell to the stretched one, the integral of the spin density's size is 0.033, 0.035 and 0.043 μB per atom.", "The remaining notes are on the crystal's structure and ground state.", "The magnetic order is undecided, since the lowest states are too close to rank with confidence. DFT often gives a metal weak moments that the real one lacks, so this one's may not be real."]}, "run_times": {"this_property": ["r²SCAN relaxation in a fixed cell, 7 runs (9 atoms, 968 k-points, spin-polarised): from 17 s (3 steps) to 43 s (2 steps) on 16 vCPUs, summing to 3.3 min."]}}